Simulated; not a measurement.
{"formula": "CrNbS5", "space_group": "P2_1/m", "property": "band gap", "method": {"name": "HSE06, without phonons or spin–orbit coupling", "program": "dft", "known_error": "In our tests HSE06 left no gap in two magnets that are measured to have one of about 1 eV or more."}, "notes": ["The calculation keeps the crystal's symmetry, so it could miss a gap that needs orbitals or charges to order, or atoms to pair.", "The remaining notes are on the crystal's structure and ground state.", "Without a U, r²SCAN+rVV10 can turn an insulating sulfide or selenide with moments into a metal, as r²SCAN did GaV₄S₈ in our tests, though most such metals had no gap in HSE06 either.", "r²SCAN+rVV10 can give a metal moments that are too large, or that the real one lacks, and can choose the wrong order."], "caution": "The crystal's structure or ground state is in some doubt; see the notes after the results.", "structure": {"cell": {"a": 8.683, "b": 3.394, "c": 9.926, "beta": 116.26}, "sites": [["Cr", "2e", 0.0752, 0.25, 0.3981], ["Nb", "2e", 0.7699, 0.25, 0.86], ["S", "2e", 0.0153, 0.25, 0.1344], ["S", "2e", 0.1365, 0.25, 0.6499], ["S", "2e", 0.3421, 0.25, 0.0162], ["S", "2e", 0.4699, 0.25, 0.2478], ["S", "2e", 0.7242, 0.25, 0.5868]], "relaxed_in": "r²SCAN+rVV10", "starting_structure": "a calculated one from the Alexandria database"}, "values": {"band_gap_eV": 0.0}, "ground_state": {"method": "r²SCAN+rVV10", "program": "dft", "energy_above_hull_meV_per_atom": 4, "band_gap_eV": 0.0, "magnetic_order": "ferromagnetic", "kind_of_order_is_decided_in_this_method": false}, "notes_on_the_results": {"notes": ["Neither spin has a gap at the Fermi level in HSE06.", "The remaining notes are on the crystal's structure and ground state.", "The magnetic order is undecided, since the lowest states are too close to rank with confidence."]}, "run_times": {"this_property": ["HSE06 single point with band energies, 2 runs (14 atoms, 70 k-points, bands at 6 k-points, spin-polarised): 7.7 to 10 min each on 16 vCPUs (AMD EPYC).", "PBEsol+U single point, 6 runs (14 atoms, 15 k-points, spin-polarised): 13 to 21 s each on 4 vCPUs (AMD EPYC), summing to 94 s.", "PBEsol+U search for the lowest filling of the orbitals (14 atoms, 15 k-points, spin-polarised, light settings): 46 s on 4 vCPUs (AMD EPYC).", "Together these used 4.9 vCPU-hours."]}}